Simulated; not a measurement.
{"formula": "YGaI", "space_group": "P-3m1", "property": "phonon-limited electrical resistivity", "method": {"name": "Harmonic phonons and their coupling to the electrons by linear response in PBEsol, with spin–orbit coupling, and then the Boltzmann equation, whose result our own script scales to the converged plasma energy", "program": "dft", "known_error": "In our tests on 16 heavy metals it gave 0.6 to 1.3 times the measured resistivities, and typically 0.85 times."}, "notes": ["The mesh of phonons stands for a supercell 11 Å wide. The electrons' smearing of 0.4 eV, with which the phonons were calculated, can hide a weak charge-density wave. For the sums over the Fermi surface, the phonons and their coupling were interpolated onto a much denser mesh.", "The resistivity that is given without an axis is the inverse of the conductivity's mean over directions, the mean free path is a mean too, and the plasma energy a root mean square.", "In our tests on 19 superconductors, which were without spin–orbit coupling, λ in PBEsol missed the value inferred from experiment by a factor of 1.4 on average.", "It's in PBEsol since we don't run r²SCAN's linear response with spin–orbit coupling."], "caution": "Some of these results are doubtful; see the notes after them.", "structure": {"cell": {"a": 4.158, "c": 11.46}, "sites": [["Y", "2c", 0, 0, 0.1756], ["Ga", "2d", "1/3", "2/3", 0.0286], ["I", "2d", "1/3", "2/3", 0.6499]], "relaxed_in": "r²SCAN+rVV10", "starting_structure": "a calculated one from the Materials Project"}, "values": {"resistivity_300K_microohm_cm": 72, "resistivity_by_axis_300K_microohm_cm": {"a": 51, "c": 360}, "resistivity_rise_300K_percent_per_K": 0.36, "resistivity_77K_microohm_cm": 12, "resistivity_of_8nm_wire_along_best_of_three_axes_300K_microohm_cm": 86, "current_weighted_mean_free_path_300K_nm": 8.6, "drude_lifetime_300K_fs": 24, "electronic_thermal_conductivity_by_wiedemann_franz_300K_W_per_m_K": 10, "plasma_energy_eV": 1.7, "plasma_energy_by_axis_eV": {"a": 2.0, "c": 0.84}, "root_mean_square_fermi_speed_1e6_m_per_s": 0.32, "states_of_both_spins_at_fermi_level_per_eV_per_atom": 0.29, "electron_phonon_coupling_lambda": 0.18, "transport_electron_phonon_coupling": 0.18, "phonon_energy_below_which_half_of_the_transport_coupling_lies_meV": 16, "phonon_energy_below_which_half_of_the_resistivity_at_77K_lies_meV": 14}, "ground_state": {"method": "r²SCAN+rVV10", "program": "dft", "energy_above_hull_meV_per_atom": 0, "magnetic_order": "none"}, "notes_on_the_results": {"notes": ["The ground state is a semimetal, whose bands overlap by under 0.5 eV, so the values depend strongly on where the functional puts the bands' edges. Two such crystals that we compared with measurements got only about a third of their measured resistivities.", "The values aren't for the structure given, but for the one to which it relaxes again in PBEsol without dispersion forces or spin–orbit coupling, where its volume is 1.2% smaller.", "The density of states is averaged over much less than 0.1 eV, and a mean over that range differs from it.", "In μΩ cm, the resistivity is 1207 times the transport coupling, λ_tr, over the square of the plasma energy in eV, times 0.96 for how fully 300 K excites the phonons, and times 0.99 for the rest: the current favours the states that scatter least, and the bands change within kT of the Fermi level. The rise with temperature and the value at 77 K are by Ziman's formula, which at 77 K lay 10 to 80% above the full Boltzmann equation in our tests.", "The wire is a square one along a, the best of three directions at right angles, whose walls scatter every electron diffusely. Wires in other directions may differ: in our two tests on cubic metals, they gave up to 7% more in NiAl, and about twice as much in ReO₃.", "The mean free path isn't scaled to the converged plasma energy, and its convergence with the mesh for the Fermi surface wasn't checked. With an eighth of the points on the mesh for the Fermi surface, the resistivity comes out 2% higher, and changes by up to 2% along single directions, and the wire's differs by 2%. The full mesh's density of states is within 3% of the converged one. The phonons' own mesh wasn't refined. The phonons were calculated directly at none of the wavevectors that would double the primitive cell, so an instability there could be missed."]}, "run_times": {"this_property": ["PBEsol single point (6 atoms, 72 k-points): 6 s on 4 vCPUs (Intel Xeon).", "PBEsol relaxation, 2 runs (6 atoms): 17 s (243 k-points, 7 steps) and 39 s (576 k-points, 6 steps) on 4 vCPUs (Intel Xeon).", "PBEsol+SOC DFPT electron–phonon coupling with its ground state, Boltzmann resistivity and Eliashberg equations (6 atoms, 243 k-points, 9-point q-mesh, 4,608-point fine k- and q-mesh): 63 min on 60 vCPUs (Intel Xeon).", "Together these used 63 vCPU-hours."]}}